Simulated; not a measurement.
{"formula": "C10H11ClCuN4O", "space_group": "P-1", "property": "electric field gradients and quadrupole couplings", "method": {"name": "r²SCAN+rVV10", "program": "dft", "known_error": "In our tests on 74 crystals, none a known magnet or with a U, 83 quadrupole couplings lay typically 10% from the measured ones, but small ones can be far off, and in four salts with nearly degenerate d orbitals Fe's Mössbauer splittings were mostly 1.6 to 3 times too large."}, "notes": ["The gradients are for atoms at rest. Vzz is the tensor's principal value of largest size. A coupling is the size of eQVzz/h, for the isotope's tabulated quadrupole moment Q (Stone, IAEA, INDC(NDS)-0833, 2021). A site's number counts its element's sites in the structure's order.", "The gradients are those of the magnetic state, whose order, uneven filling of the orbitals or slight distortion can give a site a gradient or an asymmetry that the structure's symmetry forbids. Where it makes a site's atoms differ, the largest is given. An NQR line leaves out the hyperfine field of that order, which would split it.", "Our tests had no ²H, and no ¹⁴N in a molecule. Where water or a CH₃, NH₃ or NH₄ group turns, a measured coupling is an average, and can be far smaller.", "The remaining notes are on the crystal's structure and ground state.", "r²SCAN binds monovalent Cu in halides too weakly against divalent Cu and the metal, by 0.3 to 0.5 eV for each Cu atom in our tests against measurement. So it makes the real CuCl, CuBr and CuI unstable, and halides with less Cu too stable.", "Without a U, the gap in r²SCAN+rVV10 of a compound with moments on an open d shell can be several times too narrow.", "r²SCAN+rVV10 can choose the wrong magnetic order, or give one to a crystal that really has none."], "values": {"sites": {"Cu": {"Vzz_1e21_V_per_m2": -15.1, "asymmetry": 0.26, "Vzz_axis": "at 80° to its shortest bond (to N)", "isotope": "63Cu", "quadrupole_coupling_size_MHz": 80.2, "highest_NQR_line_MHz": 40.5}, "C1": {"Vzz_1e21_V_per_m2": 3.15, "asymmetry": 0.05}, "C2": {"Vzz_1e21_V_per_m2": 3.21, "asymmetry": 0.73}, "C3": {"Vzz_1e21_V_per_m2": 4.11, "asymmetry": 0.03}, "C4": {"Vzz_1e21_V_per_m2": -2.22, "asymmetry": 0.35}, "C5": {"Vzz_1e21_V_per_m2": 2.99, "asymmetry": 0.08}, "C6": {"Vzz_1e21_V_per_m2": 2.91, "asymmetry": 0.72}, "C7": {"Vzz_1e21_V_per_m2": 1.56, "asymmetry": 0.33}, "C8": {"Vzz_1e21_V_per_m2": 1.26, "asymmetry": 0.24}, "C9": {"Vzz_1e21_V_per_m2": -1.52, "asymmetry": 0.17}, "C10": {"Vzz_1e21_V_per_m2": 2.65, "asymmetry": 0.51}, "O": {"Vzz_1e21_V_per_m2": 20.8, "asymmetry": 0.75, "isotope": "17O", "quadrupole_coupling_size_MHz": 12.8, "highest_NQR_line_MHz": 3.54}, "N1": {"Vzz_1e21_V_per_m2": 6.02, "asymmetry": 0.59, "isotope": "14N", "quadrupole_coupling_size_MHz": 2.98, "highest_NQR_line_MHz": 2.67}, "N2": {"Vzz_1e21_V_per_m2": -7.75, "asymmetry": 0.24, "isotope": "14N", "quadrupole_coupling_size_MHz": 3.83, "highest_NQR_line_MHz": 3.11}, "N3": {"Vzz_1e21_V_per_m2": 6.44, "asymmetry": 0.5, "isotope": "14N", "quadrupole_coupling_size_MHz": 3.18, "highest_NQR_line_MHz": 2.78}, "N4": {"Vzz_1e21_V_per_m2": 9.01, "asymmetry": 0.58, "isotope": "14N", "quadrupole_coupling_size_MHz": 4.45, "highest_NQR_line_MHz": 3.99}, "H1": {"Vzz_1e21_V_per_m2": 2.95, "asymmetry": 0.06, "isotope": "2H", "quadrupole_coupling_size_MHz": 0.204, "highest_NQR_line_MHz": 0.156}, "H2": {"Vzz_1e21_V_per_m2": 2.74, "asymmetry": 0.07, "isotope": "2H", "quadrupole_coupling_size_MHz": 0.19, "highest_NQR_line_MHz": 0.145}, "H3": {"Vzz_1e21_V_per_m2": 2.86, "asymmetry": 0.04, "isotope": "2H", "quadrupole_coupling_size_MHz": 0.198, "highest_NQR_line_MHz": 0.15}, "H4": {"Vzz_1e21_V_per_m2": 2.87, "asymmetry": 0.04, "isotope": "2H", "quadrupole_coupling_size_MHz": 0.198, "highest_NQR_line_MHz": 0.151}, "H5": {"Vzz_1e21_V_per_m2": 2.84, "asymmetry": 0.04, "isotope": "2H", "quadrupole_coupling_size_MHz": 0.196, "highest_NQR_line_MHz": 0.149}, "H6": {"Vzz_1e21_V_per_m2": 2.65, "asymmetry": 0.03, "isotope": "2H", "quadrupole_coupling_size_MHz": 0.183, "highest_NQR_line_MHz": 0.139}, "H7": {"Vzz_1e21_V_per_m2": 2.8, "asymmetry": 0.05, "isotope": "2H", "quadrupole_coupling_size_MHz": 0.194, "highest_NQR_line_MHz": 0.147}, "H8": {"Vzz_1e21_V_per_m2": 2.83, "asymmetry": 0.04, "isotope": "2H", "quadrupole_coupling_size_MHz": 0.196, "highest_NQR_line_MHz": 0.149}, "H9": {"Vzz_1e21_V_per_m2": 3.04, "asymmetry": 0.06, "isotope": "2H", "quadrupole_coupling_size_MHz": 0.21, "highest_NQR_line_MHz": 0.161}, "H10": {"Vzz_1e21_V_per_m2": 2.77, "asymmetry": 0.07, "isotope": "2H", "quadrupole_coupling_size_MHz": 0.191, "highest_NQR_line_MHz": 0.147}, "H11": {"Vzz_1e21_V_per_m2": 3.21, "asymmetry": 0.21, "isotope": "2H", "quadrupole_coupling_size_MHz": 0.222, "highest_NQR_line_MHz": 0.178}, "Cl": {"Vzz_1e21_V_per_m2": 9.86, "asymmetry": 0.35, "isotope": "35Cl", "quadrupole_coupling_size_MHz": 19.5, "highest_NQR_line_MHz": 9.93}}}, "structure": {"cell": {"a": 8.15, "b": 8.847, "c": 9.267, "alpha": 65.45, "beta": 78.68, "gamma": 66.03}, "sites": [["Cu", "2i", 0.1957, 0.044, 0.3488], ["C", "2i", 0.0154, 0.2192, 0.8435], ["C", "2i", 0.014, 0.869, 0.2367], ["C", "2i", 0.1206, 0.7163, 0.0573], ["C", "2i", 0.1274, 0.6193, 0.7355], ["C", "2i", 0.2803, 0.7442, 0.04], ["C", "2i", 0.2964, 0.8384, 0.1211], ["C", "2i", 0.3127, 0.5638, 0.7114], ["C", "2i", 0.3163, 0.3788, 0.4446], ["C", "2i", 0.3405, 0.7153, 0.5968], ["C", "2i", 0.4984, 0.7484, 0.5098], ["O", "2i", 0.4039, 0.0527, 0.6982], ["N", "2i", 0.0505, 0.7926, 0.6422], ["N", "2i", 0.1666, 0.8984, 0.219], ["N", "2i", 0.1804, 0.8519, 0.5583], ["N", "2i", 0.4569, 0.9001, 0.3918], ["H", "2i", 0.0452, 0.5476, 0.8154], ["H", "2i", 0.0883, 0.08, 0.6833], ["H", "2i", 0.1027, 0.646, -0.0064], ["H", "2i", 0.1436, 0.2341, 0.8298], ["H", "2i", 0.2207, 0.3573, 0.5439], ["H", "2i", 0.2772, 0.3615, 0.3474], ["H", "2i", 0.3108, 0.5158, 0.4013], ["H", "2i", 0.3906, 0.6945, 0.9647], ["H", "2i", 0.4108, 0.4333, 0.7681], ["H", "2i", 0.4166, 0.8686, 0.1071], ["H", "2i", 0.4703, 0.9382, 0.7808], ["Cl", "2i", 0.2827, 0.2473, 0.1229]], "relaxed_in": "r²SCAN+rVV10", "starting_structure": "a measured one from the Crystallography Open Database"}, "ground_state": {"method": "r²SCAN+rVV10", "program": "dft", "energy_above_hull_meV_per_atom": 287, "magnetic_order": "antiferromagnetic"}, "notes_on_the_results": {"notes": ["By Löwdin's projections, Cu's d orbitals hold 9.33 electrons, and dxy + dx²−y² − (dxz + dyz)/2 − dz² is −0.53, with z along the axis of Vzz. These counts move charge from anions to cations, so they compare only between sites with like neighbours, and to about 0.03 electron. A positive imbalance makes Vzz more positive, but uneven p orbitals, which aren't counted, often outweigh it.", "The remaining notes are on the crystal's structure and ground state.", "Its volume ends 5% smaller than in the measured structure from which it began. The calculation leaves out thermal and zero-point expansion."]}, "run_times": {"this_property": ["r²SCAN+rVV10 single point with electric field gradients (56 atoms, 80 k-points, spin-polarised): 5.3 min on 16 vCPUs (Intel Xeon).", "r²SCAN+rVV10 single point (56 atoms, 80 k-points, spin-polarised): 4.6 min on 16 vCPUs (Intel Xeon).", "Together these used 2.6 vCPU-hours."]}}